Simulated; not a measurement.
{"formula": "Ti6Ru5Ir", "space_group": "Immm", "property": "electric field gradients and quadrupole couplings", "method": {"name": "r²SCAN", "program": "dft", "known_error": "These runs use's own PAW data, which differ from the ground state's."}, "notes": ["The gradients are for atoms at rest. Vzz is the tensor's principal value of largest size. A coupling is the size of eQVzz/h, for the isotope's tabulated quadrupole moment Q (Stone, IAEA, INDC(NDS)-0833, 2021). A site's number counts its element's sites in the structure's order.", "Spin–orbit coupling is left out, which can move the gradients at and beside Ir. In our tests it moved some heavy elements' by next to nothing, and Bi's in Bi₂Se₃ by over half."], "caution": "Some of these results are doubtful; see the notes after them.", "structure": {"cell": {"a": 4.341, "b": 6.137, "c": 13.02}, "sites": [["Ti", "4g", 0, 0.2465, 0], ["Ti", "8l", 0, 0.2517, 0.3318], ["Ru", "2b", 0, 0.5, 0.5], ["Ru", "4i", 0, 0, 0.167], ["Ru", "4j", 0.5, 0, 0.3343], ["Ir", "2c", 0.5, 0.5, 0]], "relaxed_in": "r²SCAN", "starting_structure": "a calculated one from the Alexandria database"}, "values": {"sites": {"Ti1": {"Vzz_1e21_V_per_m2": null}, "Ti2": {"Vzz_1e21_V_per_m2": null}, "Ru1": {"Vzz_1e21_V_per_m2": 4.3, "asymmetry": 0.15, "isotope": "101Ru", "quadrupole_coupling_size_MHz": 47.9, "highest_NQR_line_MHz": 14.3}, "Ru2": {"Vzz_1e21_V_per_m2": -0.82, "asymmetry": 0.34, "isotope": "101Ru", "quadrupole_coupling_size_MHz": 9.09, "highest_NQR_line_MHz": 2.67}, "Ru3": {"Vzz_1e21_V_per_m2": -2.16, "asymmetry": 0.13, "isotope": "101Ru", "quadrupole_coupling_size_MHz": 24.0, "highest_NQR_line_MHz": 7.17}, "Ir": {"Vzz_1e21_V_per_m2": 3.85, "asymmetry": 0.14, "Vzz_axis": "along b", "isotope": "191Ir", "quadrupole_coupling_size_MHz": 76.1, "highest_NQR_line_MHz": 38.1}}}, "ground_state": {"method": "r²SCAN", "program": "dft", "energy_above_hull_meV_per_atom": 0, "magnetic_order": "none"}, "notes_on_the_results": {"notes": ["In 10²¹ V/m², Vzz comes out as +0.16 (asymmetry 0.82) at Ti1 and −0.21 (asymmetry 0.92) at Ti2. That isn't given as a value, since it changes much with the k-points.", "At Ir, a coarser mesh of k-points changes the gradient by 7%.", "By Löwdin's projections in the DFT code, Ir's d orbitals hold 7.96 electrons, and dxy + dx²−y² − (dxz + dyz)/2 − dz² is +0.01, with z along the axis of Vzz. These counts move charge from anions to cations, so they compare only between sites with like neighbours, and to about 0.03 electron. A positive imbalance makes Vzz more positive, but uneven p orbitals, which aren't counted, often outweigh it.", "The gradient at Ir is less sure than the known error says.", "At Ru1, Ru2 and Ru3, a coarser mesh of k-points may change the gradient by up to a quarter, or by 0.04 × 10²¹ V/m² where it is small.", "Where the asymmetry is near 1, Vzz's sign and axis say little."]}, "run_times": {"this_property": ["r²SCAN single point with electric field gradients (12 atoms, 1,125 k-points): 2.1 min on 4 vCPUs (Intel Xeon).", "r²SCAN single point with electric field gradients on a coarser k-mesh as a check (12 atoms, 540 k-points): 44 s on 4 vCPUs (Intel Xeon).", "r²SCAN single point (12 atoms, 540 k-points): 16 s on 16 vCPUs (AMD EPYC).", "Together these used 15 vCPU-minutes."]}}